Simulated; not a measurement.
{"fragment": "SiC", "formula": "SiC", "face": "Al₃Sc(111)", "about": "Part of a survey of atoms and small clusters of C, B, Si and P, some with N or O, which a precursor or co-reactant might leave in the thermal atomic layer deposition of Al3Sc on itself. The slab was cut from the crystal at rev-vdW-DF2's lattice (a = 4.094 Å), and is 7.3 Å thick, with its lowest 50% of atoms held and Al and Sc outermost. In rev-vdW-DF2 it had the lowest surface energy of 9 endings of 5 low-index faces that aren't polar, each in its smallest cell, at chemical potentials midway between those of the film's equilibria with its two neighbouring solids. In rev-vdW-DF2's tests of this slab with Cl, CO and an adatom, a finer k-mesh than the energies' moved an energy of adsorption by up to 0.03 eV (2.3%), a wider cell (where the site was the same) by 0.04 eV (2.8%), and more held layers by 0.11 eV (7.6%), where the percentages are of those energies' mean size.", "method": "Plane-wave PAW DFT. rev-vdW-DF2 made the structures and vibrations, from starts that learned potentials proposed, and r²SCAN+rVV10, optB88-vdW and RPBE are single points on those structures. optB88-vdW is close kin to rev-vdW-DF2, so their agreement shows little, and RPBE has no dispersion, so it binds large fragments too weakly. A star marks what is adsorbed. Each fragment is alone in its cell on a clean face, where a film that grows is crowded and rough. Energies are electronic, with no zero-point energy unless they say so. The slab is Al48Sc16, with its lowest 32 atoms held, in a cell of 1.16 nm² by 22.5 Å, with a dipole correction. Its k-mesh is 2×2 shifted for structures and 3×3 shifted for energies, which are extrapolated from a Gaussian smearing of 0.2 eV. Each energy had a search for lower electronic states. rev-vdW-DF2's also tested for a magnet, and the other methods have spin only where it found one. Free molecules and solids were relaxed in rev-vdW-DF2 too, in cells and meshes of their own, and each method has one cutoff for them and the slab. Atoms count as bonded within 1.22 times the sum of their covalent radii plus 0.1 Å, and hollows of different stacking aren't told apart. Wavenumbers are with the slab held still, so by the reduced mass the stretch of a bond to one of its atoms is too low, by up to about half where that atom is much the lighter.", "search": "The learned potential PET-MAD relaxed 40 starts, which were made by docking it at random sites. It then tried 16 changes to the lowest. Another learned potential relaxed 48 more starts. DFT relaxed 5 of the proposed structures.", "known_errors": ["Against 9 binding energies of H, O and small molecules on Ru, Rh and Ir, derived from measurements, the mean absolute error was 0.33 eV (29% of the mean size) in rev-vdW-DF2, 0.49 (43%) in r²SCAN+rVV10, 0.33 (29%) in optB88-vdW and 0.29 (25%) in RPBE. In rev-vdW-DF2, all of them were too strong. RPBE's error is mostly that of NH₃ and two alkanes, which it binds too weakly or not at all. In rev-vdW-DF2, 7 differences between them of over 0.2 eV (0.61 on average) were 25% off, and 100% had the right sign. So rev-vdW-DF2 missed our pass mark (0.2 eV and 25%, with differences under 50% off and 85% right in sign). Trends between faces are barely tested. No measured case had a halogen, a precursor or a large ligand, or was on Mo or a compound.", "No measured case had B, Si, P, a bare cluster or a C–C scission, and the error in an energy of formation grows with each atom.", "A random 75 early fragments were searched again, about three times as hard and from another seed. In rev-vdW-DF2 that found a state over 0.1 eV lower (3% of a mean formation energy) in 6 of them, by at most 0.8 eV. The larger ones among them had had about 50 to 65 starts on PET-MAD, where later ones have 112."], "formation_energy_eV": {"reaction": "CH4(g) + SiH4(g) → SiC* + 4 H2(g)", "rev-vdW-DF2": 1.83, "r²SCAN+rVV10": 2.07, "optB88-vdW": 1.82, "RPBE": 2.35, "range": "0.53 eV, 26% of their mean size (0.25 eV without RPBE)", "signs": "agree"}, "in_rev-vdW-DF2": {"bonded": "C to 2 Al and 1 Sc; Si to 3 Al", "bonds_to_the_slab_Å": {"C1–Al(s)": [2.0, 2.0], "C1–Sc(s)": [2.12], "Si2–Al(s)": [2.58, 2.69, 2.7]}, "own_bonds_Å": {"C1–Si2": 1.85}, "bader_charge_e": -2.23, "bader_charges_e": {"C1": -2.62, "Si2": 0.39}, "work_function_eV": {"clean": 4.43, "with_it": 4.58}, "d_band_centre_of_the_bonded_atoms_when_clean_eV": 1.95, "largest_move_of_a_slab_atom_Å": 0.2, "wavenumbers_cm-1": "104 189 278 439 531 732", "poses_and_their_eV_above_it_on_the_structures_mesh": [["C to 2 Al and 1 Sc; Si to 3 Al", 0.0], ["C to 2 Al and 1 Sc; Si to 3 Al", 0.04], ["C to 2 Al and 1 Sc; Si to 3 Al and 1 Sc", 0.17], ["C to 2 Al and 1 Sc; Si to 3 Al", 0.17], ["C to 3 Al and 1 Sc; Si to 2 Al and 1 Sc", 0.45]], "structure_Å": "C1 0.00 0.00 1.00; Si2 1.41 -0.82 1.87; Sc(s) -1.58 0.91 -0.10; Al(s) 1.32 1.05 -0.07; Al(s) -0.25 -1.67 -0.08; Al(s) 2.83 -1.63 -0.12"}, "run_times": ["a search for a fragment's poses with the learned potential PET-MAD (66 atoms): 111 s on 16 vCPUs (AMD EPYC).", "relaxations with a learned potential, and not DFT (66 atoms): 4 s on one shared H100.", "rev-vdW-DF2 relaxation of a slab, 6 runs (64 to 66 atoms): 17 to 116 s each on 16 vCPUs (AMD EPYC, Intel Xeon).", "rev-vdW-DF2 single point on a slab, with a search for lower electronic states, 3 runs (64 to 66 atoms): 12 to 152 s each on 16 vCPUs (AMD EPYC).", "r²SCAN+rVV10 single point on a slab, with a search for lower electronic states, 2 runs (64 to 66 atoms): 69 to 245 s each on 16 vCPUs (AMD EPYC, Intel Xeon).", "optB88-vdW single point on a slab, with a search for lower electronic states, 2 runs (64 to 66 atoms): 29 to 36 s each on 16 vCPUs (AMD EPYC, Intel Xeon).", "RPBE single point on a slab, with a search for lower electronic states, 2 runs (64 to 66 atoms): 25 to 28 s each on 16 vCPUs (AMD EPYC, Intel Xeon).", "rev-vdW-DF2 force constants of an adsorbate by finite differences in the DFT code (66 atoms): 174 s on 16 vCPUs (Intel Xeon)."]}